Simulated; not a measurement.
{"formula": "Ag3Mn2Br8", "space_group": "C2/m", "property": "relaxed structure and formation energy", "method": {"name": "r²SCAN+U+rVV10 (U = 1.7 eV on Mn)", "program": "dft", "known_error": "On oxides and halides with a U in our tests, it missed measured formation enthalpies by 0.03 eV per atom and volumes by 2% on average. Its competing phases and elements may have used any of our builds. Put on one zero, their energies agreed within 0.13 meV per atom in nine of ten, but about one magnetic run in fifty ended in another state."}, "notes": ["A learned potential took the relaxation's first steps, and DFT finished it. No distortion of lower symmetry was looked for, except any that an order of spins or orbitals brings, so the crystal may be unstable against one.", "The hull is built from a list of measured and predicted phases of these elements, in the same method. Most of those were relaxed by a learned potential and then loosely by DFT, which in a few left the potential's cell as it was.", "The energies of the metals with a U, and of O₂, F₂ and Cl₂, each have a shift that is fitted to measured formation enthalpies.", "The states at the Fermi level are averaged over about 0.1 eV.", "A label such as Ag1 counts that element's sites, in the structure's order.", "The formation energy is relative to fcc Ag, Mn's fitted energy and solid Br₂.", "Our list of phases has no other structure of this formula, so none was compared.", "r²SCAN+U+rVV10 can choose the wrong magnetic order, or give one to a crystal that really has none."], "caution": "Some of these results are doubtful; see the notes after them.", "structure": {"cell": {"a": 13.286, "b": 7.847, "c": 7.045, "beta": 92.9}, "sites": [["Ag", "2a", 0, 0, 0], ["Ag", "4h", 0, 0.2388, 0.5], ["Mn", "4i", 0.2071, 0, 0.32], ["Br", "4i", 0.139, 0, 0.6522], ["Br", "4i", 0.3927, 0, 0.3189], ["Br", "8j", 0.1208, 0.2463, 0.1531]], "relaxed_in": "r²SCAN+U+rVV10 (U = 1.7 eV on Mn)", "before_relaxation": {"source": "a calculated one from the Alexandria database", "space_group": "C2/m", "cell": {"a": 13.18, "b": 8.389, "c": 7.397, "beta": 94.71}, "sites": [["Ag", "2a", 0, 0, 0], ["Ag", "4h", 0, 0.2525, 0.5], ["Mn", "4i", 0.1962, 0, 0.3329], ["Br", "4i", 0.1322, 0, 0.6418], ["Br", "4i", 0.383, 0, 0.3295], ["Br", "8j", 0.1211, 0.2339, 0.1721]]}}, "values": {"formation_energy_eV_per_atom": -0.716, "energy_above_hull_meV_per_atom": 79, "band_gap_eV": 0.0, "states_at_fermi_level_per_eV_per_atom": 0.48, "unenhanced_sommerfeld_coefficient_mJ_per_K2_per_mol_of_atoms": 1.14, "density_g_per_cm3": 4.86, "volume_Å3_per_atom": 28.21, "magnetic_order": "ferromagnetic", "kind_of_order_is_decided_in_this_method": true, "net_moment_μB_per_formula_unit": 9.0, "dimensions_of_bonding": 3, "is_polar": false, "nearest_neighbours_Å": {"Mn–Br": 2.47, "Ag–Br": 2.7}, "neighbours": {"Ag1": "6 Br (4 at 2.70 and 2 at 3.14 Å) [AgBr₆ octahedron, uneven bonds]", "Ag2": "6 Br (2 at 2.77, 2 at 2.81 and 2 at 2.99 Å) [AgBr₆ octahedron, angles 84 to 96°]", "Mn": "4 Br (1 at 2.47, 2 at 2.51 and 1 at 2.55 Å) [MnBr₄ tetrahedron, angles 101 to 116°]", "Br1": "1 Mn at 2.55 Å and 3 Ag (2 at 2.81 and 1 at 3.14 Å)", "Br2": "1 Mn at 2.47 Å and 2 Ag at 2.77 Å", "Br3": "1 Mn at 2.51 Å and 2 Ag at 2.70 and 2.99 Å"}, "shortest_distances_of_other_pairs_Å": {"Ag–Mn": 3.47, "Ag–Ag": 3.75}, "lowest_mixture_of_other_formulas": [{"formula": "Ag3Br4", "space_group": "C2/m", "share_of_atoms": 0.538, "formation_energy_eV_per_atom": -0.397, "structure_is_by_analogy": true}, {"formula": "MnBr2", "space_group": "P-3m1", "share_of_atoms": 0.462, "formation_energy_eV_per_atom": -1.259, "structure_is_from": "the Materials Project"}], "energy_above_that_mixture_meV_per_atom": 79}, "notes_on_the_results": {"notes": ["Through its 6 Br, each Ag shares edges with 4 Ag and 2 Mn, and corners with 2 Mn. Through its 4 Br, Mn shares edges with 3 Ag, and corners with 3 Ag.", "Occupations of the d shells' natural orbitals, out of 1 for each spin, with U = 1.7 eV on Mn: Mn, majority 1.00 × 2, 0.99 × 3 and minority 0.08 × 3, 0.03 × 2.", "The electrons with a U may settle in several states, and this is the lowest that a search found in this cell.", "The crystal comes out as a metal with its U, which suits insulators: a U favours moments, and an order of charges or orbitals that would open a gap can be missed."]}, "run_times": {"relaxation_and_ground_state": ["The learned potential PET-OMat, first guess at the structure, which DFT may not use (13 atoms): 9 s on 4 vCPUs (AMD EPYC).", "r²SCAN+U+rVV10 single point, 4 runs (13 atoms, spin-polarised): from 20 s (18 k-points, light settings) to 42 s (24 k-points) on 4 vCPUs (Intel Xeon), summing to 1.9 min.", "r²SCAN+U+rVV10 single point, 17 runs (spin-polarised): from 9 s (13 atoms, 50 k-points, light settings) to 1.8 min (26 atoms, 128 k-points) on 16 vCPUs, summing to 7.5 min.", "r²SCAN+U+rVV10 search for the lowest filling of the orbitals, 2 runs (13 atoms, 9 k-points, spin-polarised, light settings): 51 to 52 s each on 4 vCPUs (Intel Xeon).", "r²SCAN+U+rVV10 relaxation, 2 runs (13 atoms, spin-polarised): 27 s (135 k-points, 2 steps) and 59 s (96 k-points, 8 steps) on 16 vCPUs (Intel Xeon).", "r²SCAN+U+rVV10 single point with band energies, 2 runs (13 atoms, 256 k-points, spin-polarised): 36 s (bands at 36 k-points) and 49 s (bands at 191 k-points) on 16 vCPUs (Intel Xeon).", "Together these used 3.0 vCPU-hours."]}}